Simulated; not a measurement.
{"formula": "Ba4SeS3", "space_group": "Cmmm", "property": "point defect", "of": {"defect": "S vacancy", "site": ["S", "4e", 0.25, 0.25, 0]}, "method": {"name": "HSE06 supercell at one k-point, with the atoms held where r²SCAN+rVV10 left them after a search in PBEsol, and corrected for its size", "program": "VASP 6.6.1, with our DFT code for the band gap and the permittivities, and pydefect 0.10.1 for the correction", "known_error": "Seven anion vacancies' levels were 0.5 eV from measured ones on average."}, "notes": ["The remaining notes are on the crystal's structure and ground state.", "The gap in r²SCAN+rVV10 is typically 20 to 30% too narrow, by our tests."], "caution": "Some of these results are doubtful; see the notes after them.", "structure": {"cell": {"a": 9.118, "b": 12.894, "c": 4.558}, "sites": [["Ba", "4g", 0.2446, 0, 0], ["Ba", "4j", 0, 0.2473, 0.5], ["Se", "2c", 0.5, 0, 0.5], ["S", "2d", 0, 0, 0.5], ["S", "4e", 0.25, 0.25, 0]], "relaxed_in": "r²SCAN+rVV10", "starting_structure": "a calculated one from the Alexandria database"}, "values": {"host_band_gap_eV": 2.99, "stable_charges": [2, 1, 0], "further_charges_may_be_stable": true, "transition_levels": [{"charges": "+2/+1", "above_valence_band_eV": 1.87, "below_conduction_band_eV": 1.13}, {"charges": "+1/0", "above_valence_band_eV": 2.98, "below_conduction_band_eV": 0.01}]}, "ground_state": {"method": "r²SCAN+rVV10", "program": "our DFT code", "energy_above_hull_meV_per_atom": 5, "magnetic_order": "none"}, "notes_on_the_results": {"notes": ["Charges from +2 to 0 were calculated, in a supercell of 48 atoms whose images lie 12.1 Å apart. There, at one mean-value k-point, away from Γ, VASP relaxed six defect structures with PBEsol, and then, with r²SCAN+rVV10, the best at each charge that the defect held. A relaxation stops, often at its first step in the second functional, once it is predicted to gain under 4 meV more in the first or 8 meV in the second, and that gain is counted. One that runs out of steps may have up to 50 meV left. The size correction (after Kumagai and Oba) uses a static permittivity of 12.7. Of two sites it is on the one that is lowest at a charge of +2, by 0.37 eV in PBEsol. Its other charges were started only there, and on another site its levels may differ.", "VASP then ran HSE06 on three of the defect's structures and on the perfect cell, with the atoms held. Those are the states that were stable in r²SCAN or might become so, and the hybrid hasn't tested any other charge. The valence-band top is the perfect cell's highest level, moved by r²SCAN's step from its k-point to the true top, and the gap of 3.0 eV is HSE06's by our DFT code.", "As the Fermi level rises through the gap, the defect's charge goes from +2 to +1, then 0. (+2/+1) lies 1.87 eV above the valence-band top and 1.13 eV below the conduction-band bottom. (+1/0) lies 2.98 eV above the valence-band top and 0.01 eV below the conduction-band bottom. No negative state was found to be stable in the gap.", "Counting from the valence-band top, the study from r²SCAN+rVV10's energies, in the same gap, has (+2/+1) at 1.70 eV; (+1/0) at 2.97 eV.", "At a charge of +2, its 6 nearest Ba (at first 3.22 Å away) move about 0.2 Å outwards. At a charge of +1, with one unpaired electron and 80% of the atoms' spin on six Ba, its 6 nearest Ba (at first 3.22 Å away) move about 0.1 Å outwards. At a charge of 0, its 6 nearest Ba (at first 3.22 Å away) move about 0.05 Å outwards.", "No run was made at a negative charge, since the search stops where PBEsol shows no level of the defect's own for more electrons, so such a state isn't ruled out.", "HSE06 often makes so wide a gap too narrow, by a few tenths of an eV or, in the widest, by over 2 eV, so levels may lie further from one edge or both than is given, and one just inside the true gap may be missed."]}, "run_times": {"this_property": ["Our DFT code, r²SCAN single point, 2 runs (8 atoms): 7 s (32 k-points) and 11 s (128 k-points) on 4 vCPUs (AMD EPYC).", "Our DFT code, r²SCAN single point with band energies, 2 runs (8 atoms, 32 k-points): 9 s (bands at 15 k-points) and 15 s (bands at 63 k-points) on 4 vCPUs (AMD EPYC).", "Our DFT code, HSE06 single point with band energies (8 atoms, 45 k-points, bands at 3 k-points): 53 s on 16 vCPUs (Intel Xeon).", "Our DFT code, r²SCAN single point with band energies (8 atoms, 105 k-points, bands at 4 k-points): 14 s on 4 vCPUs (Intel Xeon).", "Our DFT code, r²SCAN DFPT Γ-point phonons, permittivity and Born charges with their ground state (8 atoms, 54 k-points, further k-points of its own for the field's response): 37 s on 16 vCPUs (Intel Xeon).", "pydefect, finite-size charge corrections, 8 runs: 2 to 3 s each on 4 vCPUs (AMD EPYC), summing to 19 s.", "Its runs, timed or not, include those on the perfect crystal, and the semilocal search for the defect's structures."]}}